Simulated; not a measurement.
{"formula": "NiHg4", "space_group": "Im-3m", "property": "surface energy and work function", "of": {"face": "(2 1 1)", "termination": "half a plane of Hg, with NiHg2 at 1.24 Å beneath it as cut"}, "method": {"name": "r²SCAN on a slab", "program": "dft", "known_error": "In our r²SCAN tests, work functions were 0.2 eV too low on average and up to 0.7 (37 faces of 16 crystals), and five elements' mean surface energies within 21% of measurement; compounds' are untested."}, "notes": ["The slab has no spin, so any moment that Ni would take up at the face is left out.", "The surface stress is rough: in our test on one face of a metal, it went from 0.8 to 1.9 N/m with the mesh and the thickness.", "The cut leaves half of one plane on each side, and a face that ends in a whole plane can have very different values.", "The cut breaks 17.7 Hg–Hg (3.04 Å) and 8.9 Ni–Hg (2.63 Å) bonds per nm², for the two new faces together.", "The slab is bare and stoichiometric. A learned potential (PET-OMat) chose its cut and starting positions, from which r²SCAN relaxed it. A reconstruction may have been missed, and no other thickness was tried.", "The values leave out spin–orbit coupling."], "structure": {"cell": {"a": 6.075}, "sites": [["Ni", "2a", 0, 0, 0], ["Hg", "8c", 0.25, 0.25, 0.25]], "relaxed_in": "r²SCAN", "starting_structure": "a calculated one from the Materials Project", "slab": {"atoms": 30, "thickness_A": 14.9, "surface_cell": {"a": 5.26, "b": 8.59, "gamma": 90.0}}}, "values": {"surface_energy_J_per_m2": 0.76, "work_function_eV": 4.23, "tensile_surface_stress_averaged_over_directions_N_per_m": 0.6, "outer_atoms_move_out_from_slab_middle_A": {"Hg": -0.18}}, "ground_state": {"method": "r²SCAN", "program": "dft", "energy_above_hull_meV_per_atom": 0, "magnetic_order": "none"}, "notes_on_the_results": {"notes": ["Another cut of this face gives 0.77 J/m², as the mean of its two sides."]}, "run_times": {"this_property": ["The learned potential PET-OMat, first guess at the structure, which DFT may not use (5 atoms): 8 s on 4 vCPUs (AMD EPYC).", "The learned potential PET-OMat, screening and relaxations of candidate slabs, 3 runs (at most 112 atoms): from 34 s (1 face) to 2.5 min (7 faces) on 16 vCPUs, summing to 3.8 min.", "r²SCAN relaxation in a fixed cell, 4 runs (cell with vacuum): from 35 s (20 atoms, 49 k-points, 5 steps) to 91 s (30 atoms, 35 k-points, 6 steps) on 16 vCPUs (AMD EPYC), summing to 4.4 min.", "r²SCAN single point, 5 runs: from 40 s (20 atoms, 121 k-points, cell with vacuum) to 79 s (30 atoms, 77 k-points, cell with vacuum) on 16 vCPUs (AMD EPYC), summing to 4.7 min.", "r²SCAN single point, 2 runs (5 atoms): 48 s (1,782 k-points) and 52 s (1,936 k-points) on 4 vCPUs (AMD EPYC).", "Together these used 3.6 vCPU-hours.", "These runs were for 4 cuts of its faces together."]}}